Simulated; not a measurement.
{"formula": "TaMoS4", "space_group": "Cmm2", "property": "refractive index and optical absorption", "method": {"name": "r²SCAN+rVV10 by independent particles, moved to HSE06's gap, without excitons, local fields, phonons or spin–orbit coupling", "program": "dft", "known_error": "In our test on PbTe, whose gap spin–orbit coupling nearly closes, this method falsely made it a solar cell of 28% efficiency."}, "notes": ["Spin–orbit coupling, which is left out, may change the gap and this spectrum.", "The onsets share the error of HSE06's gap. We have no test on such magnets, and in our tests on 44 magnetic insulators of 3d metals HSE06 missed the measured gap by 0.7 eV on average.", "The remaining notes are on the crystal's structure and ground state.", "r²SCAN+rVV10 can choose the wrong magnetic order, or give one to a crystal that really has none."], "caution": "Some of these results are doubtful; see the notes after them.", "values": {"refractive_index_at_long_wavelengths": 4.86, "electronic_permittivity": 23.6, "refractive_index_at_589_nm": 2.93, "refractive_index_at_589_nm_by_polarisation": {"along a": 3.31, "along b": 2.42, "along c": 3.01}, "birefringence_at_long_wavelengths": 1.929, "birefringence_at_589_nm": 0.894, "abbe_number": null, "onset_of_direct_absorption_at_1_per_μm_eV": 0.75, "onset_above_band_gap_eV": 0.2, "onset_of_direct_absorption_at_10_per_μm_eV": 0.75, "direct_absorption_at_589_nm_per_μm": 2.0, "efficiency_of_an_ideal_solar_cell_0.5_μm_thick_by_direct_absorption_percent": 14.7}, "structure": {"cell": {"a": 3.268, "b": 12.354, "c": 5.647}, "sites": [["Ta", "2a", 0, 0, 0], ["Mo", "2b", 0, 0.5, 0.4913], ["S", "4e", 0, 0.1235, 0.6582], ["S", "4e", 0, 0.3737, 0.1638]], "relaxed_in": "r²SCAN+rVV10", "starting_structure": "a calculated one from the Open Quantum Materials Database"}, "ground_state": {"method": "r²SCAN+rVV10", "program": "dft", "energy_above_hull_meV_per_atom": 14, "magnetic_order": "antiferromagnetic"}, "notes_on_the_results": {"notes": ["Spin–orbit coupling takes much of r²SCAN+rVV10's gap, so this spectrum, which lacks it, may be far from the real one.", "Every transition is moved up by 0.44 eV, which makes the least direct gap 0.75 eV, as in HSE06. The band gap in HSE06 is 0.55 eV, and without phonons nothing is absorbed between the two.", "The transition across r²SCAN+rVV10's least direct gap is weak: its Kane energy 2|p|²/m is 0.29 eV, as a mean over polarisations (0.31 along a, 0.07 along b and 0.50 along c). The first transition at that point whose mean Kane energy is 1 eV or more lies 3.05 eV higher. But absorption is strong just above that gap, so the transition across the least direct gap doesn't describe the edge.", "Up to 8 eV, the mean ε₂, smoothed by 0.1 eV, has peaks of 42 at 0.8 eV, 11 at 3.1 eV, 12 at 4.5 eV and 12 at 6.4 eV.", "Light of 589 nm lies above the direct gap, so the index there is the real part of a complex one, which we haven't tested and which can change fast with the wavelength. The mean index rises by 1.1450 from 656 to 486 nm, for an Abbe number of 1.7, which doesn't count, since the crystal absorbs at or near those wavelengths.", "Sunlight (AM1.5G) offers 64.8 mA/cm² above the band gap of 0.55 eV, of which a film 500 nm thick on a mirror, with no reflection at its front, absorbs 56.2 by direct transitions. With only the radiative loss of a perfect absorber with that gap, a film's efficiency would be 14.7%. That is as uncertain as the absorption near the edge.", "The shift exceeds the gap that it corrects, so the strength of the absorption near the edge is uncertain. Where that absorption is strong, the index is uncertain too, even at long wavelengths. In a magnet one shift for all transitions is crude, and those within an ion's own shell, which colour many such crystals, are missing. Its magnetic order, with its orbitals, has less symmetry than the given structure, and so adds to any difference between polarisations. Domains, or warmth, would average that part out. Local fields would lower the index and the absorption most for light polarised perpendicular to its layers. In our tests on four layered semiconductors, that index less the one within the layers was 0.2 to 0.6 too high, so a large birefringence may be half the real one, and a small one many times too small or of the wrong sign.", "HSE06 can hold up moments and open a false gap in a compound of a 4d or 5d metal that is really a metal, as many ruthenates and molybdates are.", "The remaining notes are on the crystal's structure and ground state.", "Another structure of this formula, one from the Materials Project in space group Pm, lies 6 meV per atom below the crystal.", "In r²SCAN+rVV10, a gap as narrow as this crystal's is often half the real one, or less."]}, "run_times": {"this_property": ["HSE06 single point with band energies, 6 runs (12 atoms, 30 k-points, spin-polarised): from 31 s (bands at 8 k-points) to 56 s (bands at 15 k-points) on 16 vCPUs, summing to 4.0 min.", "PBEsol+U single point, 2 runs (12 atoms, 18 k-points, spin-polarised): 15 to 16 s each on 4 vCPUs (Intel Xeon).", "PBEsol+U search for the lowest filling of the orbitals (12 atoms, 18 k-points, spin-polarised, light settings): 45 s on 4 vCPUs (Intel Xeon).", "r²SCAN+rVV10 single point with independent-particle optics (12 atoms, 480 k-points, 120-point k-mesh for the optics, 116 bands, k·p interpolation between the k-points, spin-polarised): 79 s on 16 vCPUs (AMD EPYC).", "r²SCAN+rVV10 single point with independent-particle optics (12 atoms, 480 k-points, 1 k-point for the optics, 35 empty bands, spin-polarised): 43 s on 16 vCPUs (AMD EPYC).", "Together these used 1.7 vCPU-hours."]}}